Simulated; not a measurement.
{"series": "Core levels after a step on several surfaces: first Hf(NEtMe)₄ binds at X–H and loses NEtMe as HNEtMe; and in this step H₂O replaces the grafted group's NEtMe with OH, releasing HNEtMe", "what_changes": "the surface", "about": "These values are gathered from the members' own records, and the series may have further members that aren't given here. A pair of members is compared in the methods that have both. The methods disagree on it if two put it in opposite orders, each by more than any stated margin, and it's otherwise too close to tell if one is within that margin. Signs are counted likewise. A percentage is null where the mean size is within the margin. Agreement between methods doesn't show that they're right.", "quantities": [{"quantity": "Hf 4f7/2 binding energy from the clean face's vacuum level, in eV", "methods_and_checks": ["Plane-wave PAW DFT in VASP 6.6.1, as the difference of total energies with and without a core hole, corrected on a surface for the hole's periodic images. Each functional takes the same structure, which r²SCAN+rVV10 in our DFT code relaxed, mostly from a learned potential's proposal. Each element's binding energies are tied to one measured line, so the functionals' agreement on their size shows little, and it's their changes between members that test them. The runs have a frozen core, and on our test molecules r²SCAN's 2p shifts of Al, Si, P and S were on average 6 to 7% larger than all-electron PySCF's, by up to 0.6 eV, and some metals' were off by as large a share or more. A small shift whose initial- and final-state parts nearly cancel can be off by a larger one. A member with unlike atoms of an element gives the sort that its note names. Unless the quantity names an element, that atom can be of another element from one member to the next, as the one that binds comes first. Outside metals each face has its own zero, its vacuum level, so a change of binding energy between faces includes that of their potentials, and spectra wouldn't show it as it stands. Members can differ in their site and coverage, and their own records have the known errors."], "members": [{"member": "amorphous HfO₂ with 6.7 OH per nm²", "note": "4f7/2 of Hf in C6H17HfN2O, bonded to O and 2 N, and to 3 O of the surface; its sort is unchecked against measurements", "r²SCAN": 19.92, "HSE06": 19.9, "PBEsol": 19.58}, {"member": "amorphous InGaZnO₄ with 6.9 OH per nm²", "note": "4f7/2 of Hf in C6H17HfN2O, bonded to O and 2 N, and to 3 O of the surface; its sort is unchecked against measurements", "r²SCAN": 20.42, "HSE06": 20.41, "PBEsol": 20.1}, {"member": "amorphous Ta₂O₅ with 4.7 OH per nm²", "note": "4f7/2 of Hf in C6H17HfN2O, bonded to 2 N and O, and to 2 O of the surface; its sort is unchecked against measurements", "r²SCAN": 20.44, "HSE06": 20.45, "PBEsol": 20.11}, {"member": "hydroxylated hexagonal La₂O₃(0001), with 10.0 OH per nm²", "note": "4f7/2 of Hf in C6H17HfN2O, bonded to 2 N and O, and to 3 O of the surface; its own record has a doubt; its sort is unchecked against measurements. Its energy was slow to settle, as La₂O₃'s is without a hole too.", "r²SCAN": 19.05, "HSE06": 19.06, "PBEsol": 18.73}, {"member": "hydroxylated monoclinic HfO₂(-111), with 2.3 terminal OH and 2.3 bridging OH per nm²", "note": "4f7/2 of Hf in C6H17HfN2O, bonded to 2 N and O, and to 2 O of the surface; its sort is unchecked against measurements", "r²SCAN": 20.81, "HSE06": 20.79, "PBEsol": 20.49}, {"member": "hydroxylated monoclinic HfO₂(001), with 7.6 bridging OH per nm²", "note": "4f7/2 of Hf in C6H17HfN2O, bonded to 2 N and O, and to 3 O of the surface; its sort is unchecked against measurements", "r²SCAN": 20.82, "HSE06": 20.82, "PBEsol": 20.45}, {"member": "hydroxylated monoclinic ZrO₂(-111), with 4.5 bridging OH per nm²", "note": "4f7/2 of Hf in C6H17HfN2O, bonded to 2 N and O, and to 2 O of the surface; its sort is unchecked against measurements", "r²SCAN": 20.33, "HSE06": 20.3, "PBEsol": 20.04}, {"member": "hydroxylated monoclinic ZrO₂(001), with 7.5 bridging OH per nm²", "note": "4f7/2 of Hf in C6H17HfN2O, bonded to 2 N and O, and to 3 O of the surface; its sort is unchecked against measurements", "r²SCAN": 20.69, "HSE06": 20.69, "PBEsol": 20.32}, {"member": "hydroxylated α-Al₂O₃(0001), with 15.3 bridging OH per nm²", "note": "4f7/2 of Hf in C6H17HfN2O, bonded to O and 2 N, and to 3 O of the surface; its sort is unchecked against measurements", "r²SCAN": 19.52, "HSE06": 19.49, "PBEsol": 19.2}, {"member": "α-cristobalite SiO₂(101) with 4.9 single silanols per nm²", "note": "4f7/2 of Hf in C6H17HfN2O, bonded to O and 2 N, and to 2 O of the surface; its sort is unchecked against measurements", "r²SCAN": 21.15, "HSE06": 21.16, "PBEsol": 20.83}], "agreement": {"margin": 0.1, "all methods": {"on_each_member's_sign": {"agree": 10, "disagree": 0}, "on_each_pair's_order": {"agree": 40, "disagree": 0, "too_close_to_tell": 5}}, "HSE06 against r²SCAN": {"on_each_member's_sign": {"agree": 10, "disagree": 0}, "on_each_pair's_order": {"agree": 41, "disagree": 0, "too_close_to_tell": 4}, "mean_difference": -0.008, "mean_absolute_difference_as_percent_of_the_mean_size": 0.1, "mean_absolute_difference_in_changes_between_members_as_percent_of_their_mean_size": 2.6}, "PBEsol against r²SCAN": {"on_each_member's_sign": {"agree": 10, "disagree": 0}, "on_each_pair's_order": {"agree": 41, "disagree": 0, "too_close_to_tell": 4}, "mean_difference": -0.33, "mean_absolute_difference_as_percent_of_the_mean_size": 1.6, "mean_absolute_difference_in_changes_between_members_as_percent_of_their_mean_size": 3.6}}}, {"quantity": "O 1s binding energy from the clean face's vacuum level, in eV", "methods_and_checks": ["Plane-wave PAW DFT in VASP 6.6.1, as the difference of total energies with and without a core hole, corrected on a surface for the hole's periodic images. Each functional takes the same structure, which r²SCAN+rVV10 in our DFT code relaxed, mostly from a learned potential's proposal. Each element's binding energies are tied to one measured line, so the functionals' agreement on their size shows little, and it's their changes between members that test them. The runs have a frozen core, and on our test molecules r²SCAN's 2p shifts of Al, Si, P and S were on average 6 to 7% larger than all-electron PySCF's, by up to 0.6 eV, and some metals' were off by as large a share or more. A small shift whose initial- and final-state parts nearly cancel can be off by a larger one. A member with unlike atoms of an element gives the sort that its note names. Unless the quantity names an element, that atom can be of another element from one member to the next, as the one that binds comes first. Outside metals each face has its own zero, its vacuum level, so a change of binding energy between faces includes that of their potentials, and spectra wouldn't show it as it stands. Members can differ in their site and coverage, and their own records have the known errors."], "members": [{"member": "amorphous HfO₂ with 6.7 OH per nm²", "note": "1s of O in C6H17HfN2O, bonded to H and Hf; its sort is unchecked against measurements", "r²SCAN": 535.22, "HSE06": 535.17, "PBEsol": 535.23}, {"member": "amorphous InGaZnO₄ with 6.9 OH per nm²", "note": "1s of O in C6H17HfN2O, bonded to H and Hf; its sort is unchecked against measurements", "r²SCAN": 535.91, "HSE06": 535.87, "PBEsol": 535.96}, {"member": "amorphous Ta₂O₅ with 4.7 OH per nm²", "note": "1s of O in C6H17HfN2O, bonded to H and Hf; its sort is unchecked against measurements", "r²SCAN": 536.16, "HSE06": 536.14, "PBEsol": 536.2}, {"member": "hydroxylated hexagonal La₂O₃(0001), with 10.0 OH per nm²", "note": "1s of O in C6H17HfN2O, bonded to H and Hf, and to La of the surface; its own record has a doubt; its sort is unchecked against measurements. Its energy was slow to settle, as La₂O₃'s is without a hole too.", "r²SCAN": 534.89, "HSE06": 534.86, "PBEsol": 534.88}, {"member": "hydroxylated monoclinic HfO₂(-111), with 2.3 terminal OH and 2.3 bridging OH per nm²", "note": "1s of O in C6H17HfN2O, bonded to H and Hf, and to Hf of the surface; its sort is unchecked against measurements", "r²SCAN": 537.32, "HSE06": 537.33, "PBEsol": 537.29}, {"member": "hydroxylated monoclinic HfO₂(001), with 7.6 bridging OH per nm²", "note": "1s of O in C6H17HfN2O, bonded to H and Hf, and to Hf of the surface; its sort is unchecked against measurements", "r²SCAN": 536.93, "HSE06": 536.93, "PBEsol": 536.9}, {"member": "hydroxylated monoclinic ZrO₂(-111), with 4.5 bridging OH per nm²", "note": "1s of O in C6H17HfN2O, bonded to H and Hf, and to Zr of the surface; its sort is unchecked against measurements", "r²SCAN": 536.78, "HSE06": 536.79, "PBEsol": 536.78}, {"member": "hydroxylated monoclinic ZrO₂(001), with 7.5 bridging OH per nm²", "note": "1s of O in C6H17HfN2O, bonded to H and Hf, and to Zr of the surface; its sort is unchecked against measurements", "r²SCAN": 536.72, "HSE06": 536.73, "PBEsol": 536.69}, {"member": "hydroxylated α-Al₂O₃(0001), with 15.3 bridging OH per nm²", "note": "1s of O in C6H17HfN2O, bonded to H and Hf; its sort is unchecked against measurements", "r²SCAN": 535.14, "HSE06": 535.07, "PBEsol": 535.19}, {"member": "α-cristobalite SiO₂(101) with 4.9 single silanols per nm²", "note": "1s of O in C6H17HfN2O, bonded to H and Hf; its sort is unchecked against measurements", "r²SCAN": 537.12, "HSE06": 537.1, "PBEsol": 537.13}], "agreement": {"margin": 0.1, "all methods": {"on_each_member's_sign": {"agree": 10, "disagree": 0}, "on_each_pair's_order": {"agree": 43, "disagree": 0, "too_close_to_tell": 2}}, "HSE06 against r²SCAN": {"on_each_member's_sign": {"agree": 10, "disagree": 0}, "on_each_pair's_order": {"agree": 43, "disagree": 0, "too_close_to_tell": 2}, "mean_difference": -0.02, "mean_absolute_difference_as_percent_of_the_mean_size": 0.0, "mean_absolute_difference_in_changes_between_members_as_percent_of_their_mean_size": 3.1}, "PBEsol against r²SCAN": {"on_each_member's_sign": {"agree": 10, "disagree": 0}, "on_each_pair's_order": {"agree": 43, "disagree": 0, "too_close_to_tell": 2}, "mean_difference": 0.006, "mean_absolute_difference_as_percent_of_the_mean_size": 0.0, "mean_absolute_difference_in_changes_between_members_as_percent_of_their_mean_size": 3.6}}}, {"quantity": "N 1s binding energy from the clean face's vacuum level, in eV", "methods_and_checks": ["Plane-wave PAW DFT in VASP 6.6.1, as the difference of total energies with and without a core hole, corrected on a surface for the hole's periodic images. Each functional takes the same structure, which r²SCAN+rVV10 in our DFT code relaxed, mostly from a learned potential's proposal. Each element's binding energies are tied to one measured line, so the functionals' agreement on their size shows little, and it's their changes between members that test them. The runs have a frozen core, and on our test molecules r²SCAN's 2p shifts of Al, Si, P and S were on average 6 to 7% larger than all-electron PySCF's, by up to 0.6 eV, and some metals' were off by as large a share or more. A small shift whose initial- and final-state parts nearly cancel can be off by a larger one. A member with unlike atoms of an element gives the sort that its note names. Unless the quantity names an element, that atom can be of another element from one member to the next, as the one that binds comes first. Outside metals each face has its own zero, its vacuum level, so a change of binding energy between faces includes that of their potentials, and spectra wouldn't show it as it stands. Members can differ in their site and coverage, and their own records have the known errors."], "members": [{"member": "amorphous HfO₂ with 6.7 OH per nm²", "note": "1s of N in C6H17HfN2O, bonded to 2 C and Hf; its sort is unchecked against measurements", "r²SCAN": 401.69, "HSE06": 401.74, "PBEsol": 401.84}, {"member": "amorphous InGaZnO₄ with 6.9 OH per nm²", "note": "1s of N in C6H17HfN2O, bonded to 2 C and Hf, and to Ga of the surface; its sort is unchecked against measurements", "r²SCAN": 402.89, "HSE06": 402.99, "PBEsol": 403.07}, {"member": "amorphous Ta₂O₅ with 4.7 OH per nm²", "note": "1s of N in C6H17HfN2O, bonded to 2 C and Hf; its sort is unchecked against measurements", "r²SCAN": 402.07, "HSE06": 402.13, "PBEsol": 402.24}, {"member": "hydroxylated hexagonal La₂O₃(0001), with 10.0 OH per nm²", "note": "1s of N in C6H17HfN2O, bonded to 2 C and Hf; its own record has a doubt; its sort is unchecked against measurements. Its energy was slow to settle, as La₂O₃'s is without a hole too.", "r²SCAN": 400.96, "HSE06": 400.99, "PBEsol": 401.1}, {"member": "hydroxylated monoclinic HfO₂(-111), with 2.3 terminal OH and 2.3 bridging OH per nm²", "note": "1s of N in C6H17HfN2O, bonded to 2 C and Hf, and to Hf of the surface; its sort is unchecked against measurements", "r²SCAN": 403.03, "HSE06": 403.14, "PBEsol": 403.17}, {"member": "hydroxylated monoclinic HfO₂(001), with 7.6 bridging OH per nm²", "note": "1s of N in C6H17HfN2O, bonded to 2 C and Hf; its sort is unchecked against measurements", "r²SCAN": 402.26, "HSE06": 402.32, "PBEsol": 402.42}, {"member": "hydroxylated monoclinic ZrO₂(-111), with 4.5 bridging OH per nm²", "note": "1s of N in C6H17HfN2O, bonded to 2 C and Hf, and to Zr of the surface; its sort is unchecked against measurements", "r²SCAN": 402.5, "HSE06": 402.6, "PBEsol": 402.68}, {"member": "hydroxylated monoclinic ZrO₂(001), with 7.5 bridging OH per nm²", "note": "1s of N in C6H17HfN2O, bonded to 2 C and Hf; its sort is unchecked against measurements", "r²SCAN": 402.14, "HSE06": 402.2, "PBEsol": 402.3}, {"member": "hydroxylated α-Al₂O₃(0001), with 15.3 bridging OH per nm²", "note": "1s of N in C6H17HfN2O, bonded to 2 C and Hf; its sort is unchecked against measurements", "r²SCAN": 401.42, "HSE06": 401.42, "PBEsol": 401.6}, {"member": "α-cristobalite SiO₂(101) with 4.9 single silanols per nm²", "note": "1s of N in C6H17HfN2O, bonded to 2 C and Hf; its sort is unchecked against measurements", "r²SCAN": 402.72, "HSE06": 402.76, "PBEsol": 402.9}], "agreement": {"margin": 0.1, "all methods": {"on_each_member's_sign": {"agree": 10, "disagree": 0}, "on_each_pair's_order": {"agree": 43, "disagree": 0, "too_close_to_tell": 2}}, "HSE06 against r²SCAN": {"on_each_member's_sign": {"agree": 10, "disagree": 0}, "on_each_pair's_order": {"agree": 44, "disagree": 0, "too_close_to_tell": 1}, "mean_difference": 0.061, "mean_absolute_difference_as_percent_of_the_mean_size": 0.0, "mean_absolute_difference_in_changes_between_members_as_percent_of_their_mean_size": 5.1}, "PBEsol against r²SCAN": {"on_each_member's_sign": {"agree": 10, "disagree": 0}, "on_each_pair's_order": {"agree": 43, "disagree": 0, "too_close_to_tell": 2}, "mean_difference": 0.164, "mean_absolute_difference_as_percent_of_the_mean_size": 0.0, "mean_absolute_difference_in_changes_between_members_as_percent_of_their_mean_size": 2.4}}}, {"quantity": "C 1s binding energy from the clean face's vacuum level, in eV", "methods_and_checks": ["Plane-wave PAW DFT in VASP 6.6.1, as the difference of total energies with and without a core hole, corrected on a surface for the hole's periodic images. Each functional takes the same structure, which r²SCAN+rVV10 in our DFT code relaxed, mostly from a learned potential's proposal. Each element's binding energies are tied to one measured line, so the functionals' agreement on their size shows little, and it's their changes between members that test them. The runs have a frozen core, and on our test molecules r²SCAN's 2p shifts of Al, Si, P and S were on average 6 to 7% larger than all-electron PySCF's, by up to 0.6 eV, and some metals' were off by as large a share or more. A small shift whose initial- and final-state parts nearly cancel can be off by a larger one. A member with unlike atoms of an element gives the sort that its note names. Unless the quantity names an element, that atom can be of another element from one member to the next, as the one that binds comes first. Outside metals each face has its own zero, its vacuum level, so a change of binding energy between faces includes that of their potentials, and spectra wouldn't show it as it stands. Members can differ in their site and coverage, and their own records have the known errors."], "members": [{"member": "amorphous HfO₂ with 6.7 OH per nm²", "note": "1s of C in C6H17HfN2O, bonded to 2 H, N and C; the mean of 1 at 289.74 and 1 at 289.63 in r²SCAN; its sort is unchecked against measurements", "r²SCAN": 289.68, "HSE06": 289.73, "PBEsol": 289.66}, {"member": "amorphous InGaZnO₄ with 6.9 OH per nm²", "note": "1s of C in C6H17HfN2O, bonded to 3 H and N; the mean of 1 at 289.79 and 1 at 289.99 in r²SCAN; its sort is unchecked against measurements", "r²SCAN": 289.89, "HSE06": 289.92, "PBEsol": 289.87}, {"member": "amorphous Ta₂O₅ with 4.7 OH per nm²", "note": "1s of C in C6H17HfN2O, bonded to 2 H, N and C; its sort is unchecked against measurements", "r²SCAN": 290.0, "HSE06": 290.05, "PBEsol": 290.0}, {"member": "hydroxylated hexagonal La₂O₃(0001), with 10.0 OH per nm²", "note": "1s of C in C6H17HfN2O, bonded to 3 H and N; its own record has a doubt; its sort is unchecked against measurements. Its energy was slow to settle, as La₂O₃'s is without a hole too.", "r²SCAN": 289.28, "HSE06": 289.33, "PBEsol": 289.21}, {"member": "hydroxylated monoclinic HfO₂(-111), with 2.3 terminal OH and 2.3 bridging OH per nm²", "note": "1s of C in C6H17HfN2O, bonded to 3 H and N; its sort is unchecked against measurements", "r²SCAN": 290.75, "HSE06": 290.79, "PBEsol": 290.71}, {"member": "hydroxylated monoclinic HfO₂(001), with 7.6 bridging OH per nm²", "note": "1s of C in C6H17HfN2O, bonded to 2 H, N and C; its sort is unchecked against measurements", "r²SCAN": 290.33, "HSE06": 290.38, "PBEsol": 290.32}, {"member": "hydroxylated monoclinic ZrO₂(-111), with 4.5 bridging OH per nm²", "note": "1s of C in C6H17HfN2O, bonded to 3 H and N; its sort is unchecked against measurements", "r²SCAN": 290.4, "HSE06": 290.43, "PBEsol": 290.38}, {"member": "hydroxylated monoclinic ZrO₂(001), with 7.5 bridging OH per nm²", "note": "1s of C in C6H17HfN2O, bonded to 2 H, N and C; its sort is unchecked against measurements", "r²SCAN": 290.22, "HSE06": 290.27, "PBEsol": 290.21}, {"member": "hydroxylated α-Al₂O₃(0001), with 15.3 bridging OH per nm²", "note": "1s of C in C6H17HfN2O, bonded to 3 H and N; its sort is unchecked against measurements", "r²SCAN": 289.48, "HSE06": 289.49, "PBEsol": 289.46}, {"member": "α-cristobalite SiO₂(101) with 4.9 single silanols per nm²", "note": "1s of C in C6H17HfN2O, bonded to 2 H, N and C; its sort is unchecked against measurements", "r²SCAN": 290.58, "HSE06": 290.62, "PBEsol": 290.58}], "agreement": {"margin": 0.1, "all methods": {"on_each_member's_sign": {"agree": 10, "disagree": 0}, "on_each_pair's_order": {"agree": 44, "disagree": 0, "too_close_to_tell": 1}}, "HSE06 against r²SCAN": {"on_each_member's_sign": {"agree": 10, "disagree": 0}, "on_each_pair's_order": {"agree": 44, "disagree": 0, "too_close_to_tell": 1}, "mean_difference": 0.04, "mean_absolute_difference_as_percent_of_the_mean_size": 0.0, "mean_absolute_difference_in_changes_between_members_as_percent_of_their_mean_size": 2.5}, "PBEsol against r²SCAN": {"on_each_member's_sign": {"agree": 10, "disagree": 0}, "on_each_pair's_order": {"agree": 44, "disagree": 0, "too_close_to_tell": 1}, "mean_difference": -0.021, "mean_absolute_difference_as_percent_of_the_mean_size": 0.0, "mean_absolute_difference_in_changes_between_members_as_percent_of_their_mean_size": 3.8}}}, {"quantity": "shift from the substrate's own line, of a surface atom that the species has changed, in eV", "methods_and_checks": ["Plane-wave PAW DFT in VASP 6.6.1, as the difference of total energies with and without a core hole, corrected on a surface for the hole's periodic images. Each functional takes the same structure, which r²SCAN+rVV10 in our DFT code relaxed, mostly from a learned potential's proposal. Each element's binding energies are tied to one measured line, so the functionals' agreement on their size shows little, and it's their changes between members that test them. The runs have a frozen core, and on our test molecules r²SCAN's 2p shifts of Al, Si, P and S were on average 6 to 7% larger than all-electron PySCF's, by up to 0.6 eV, and some metals' were off by as large a share or more. A small shift whose initial- and final-state parts nearly cancel can be off by a larger one. A member with unlike atoms of an element gives the sort that its note names. Unless the quantity names an element, that atom can be of another element from one member to the next, as the one that binds comes first. Outside metals each face has its own zero, its vacuum level, so a change of binding energy between faces includes that of their potentials, and spectra wouldn't show it as it stands. Members can differ in their site and coverage, and their own records have the known errors."], "members": [{"member": "amorphous HfO₂ with 6.7 OH per nm²", "note": "1s of surface O bonded to 2 Hf, and to Hf of the species; its sort is unchecked against measurements", "r²SCAN": 0.12, "HSE06": 0.13, "PBEsol": 0.07}, {"member": "amorphous InGaZnO₄ with 6.9 OH per nm²", "note": "1s of surface O bonded to Ga and In, and to Hf of the species; its sort is unchecked against measurements", "r²SCAN": 0.38, "HSE06": 0.41, "PBEsol": 0.41}, {"member": "amorphous Ta₂O₅ with 4.7 OH per nm²", "note": "1s of surface O bonded to H and Ta, and to Hf of the species; its sort is unchecked against measurements", "r²SCAN": 1.13, "HSE06": 1.09, "PBEsol": 1.0}, {"member": "hydroxylated hexagonal La₂O₃(0001), with 10.0 OH per nm²", "note": "1s of surface O bonded to 3 La, and to Hf of the species; its own record has a doubt; its sort is unchecked against measurements. Its energy was slow to settle, as La₂O₃'s is without a hole too.", "r²SCAN": 0.39, "HSE06": 0.4, "PBEsol": 0.3}, {"member": "hydroxylated monoclinic HfO₂(-111), with 2.3 terminal OH and 2.3 bridging OH per nm²", "note": "4f7/2 of surface Hf bonded to 6 O, and to O of the species; its sort is unchecked against measurements", "r²SCAN": 0.15, "HSE06": 0.17, "PBEsol": 0.13}, {"member": "hydroxylated monoclinic HfO₂(001), with 7.6 bridging OH per nm²", "note": "1s of surface O bonded to 2 Hf, and to Hf of the species; the mean of 1 at -0.51 and 1 at -0.04 in r²SCAN; its sort is unchecked against measurements", "r²SCAN": -0.28, "HSE06": -0.28, "PBEsol": -0.28}, {"member": "hydroxylated monoclinic ZrO₂(-111), with 4.5 bridging OH per nm²", "note": "3d5/2 of surface Zr bonded to 6 O, and to O of the species; its own record has a doubt; its sort is unchecked against measurements. Its energy was slow to settle, probably as electrons drifted into a level that the hole pulls down, so every functional's value may include some or all of that transfer.", "HSE06": 0.34, "PBEsol": 0.27}, {"member": "hydroxylated monoclinic ZrO₂(001), with 7.5 bridging OH per nm²", "note": "1s of surface O bonded to 2 Zr, and to Hf of the species; the mean of 1 at -0.43 and 1 at 0.05 in r²SCAN; its sort is unchecked against measurements", "r²SCAN": -0.19, "HSE06": -0.2, "PBEsol": -0.19}, {"member": "hydroxylated α-Al₂O₃(0001), with 15.3 bridging OH per nm²", "note": "1s of surface O bonded to 2 Al, and to Hf of the species; its sort is unchecked against measurements", "r²SCAN": -0.71, "HSE06": -0.68, "PBEsol": -0.68}, {"member": "α-cristobalite SiO₂(101) with 4.9 single silanols per nm²", "note": "1s of surface O bonded to Si, and to Hf of the species; its sort is unchecked against measurements", "r²SCAN": -1.57, "HSE06": -1.57, "PBEsol": -1.51}]}]}